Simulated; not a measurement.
{"formula": "Mg3Ga2Se6", "space_group": "R3", "property": "band gap under pressure", "method": {"name": "r²SCAN+rVV10, from cells of slightly less and more volume with the shape and atoms relaxed, at 0 K", "program": "dft", "known_error": "In our tests of r²SCAN on nine mostly stiff crystals without moments, the gap's dE/d ln V was on average 1.0 eV from the measured one and its dE/dP 7 meV per GPa, though a soft crystal's error per GPa can be many times that."}, "notes": ["The remaining notes are on the crystal's structure and ground state.", "The gap in r²SCAN+rVV10 is typically 20 to 30% too narrow, by our tests."], "structure": {"cell": {"a": 7.1, "c": 19.692}, "sites": [["Mg", "9b", 0.0051, 0.3132, 0], ["Ga", "3a", 0, 0, 0.1685], ["Ga", "3a", 0, 0, 0.5043], ["Se", "3a", 0, 0, 0.2913], ["Se", "3a", 0, 0, 0.628], ["Se", "3a", 0, 0, 0.9449], ["Se", "9b", 0.0167, 0.3346, 0.1316]], "relaxed_in": "r²SCAN+rVV10", "starting_structure": "a calculated one, made by putting other elements into a structure from the Materials Project or the Crystallography Open Database and relaxing it with the learned potential PET-OMat"}, "values": {"gap_slope_with_pressure_meV_per_GPa": 50.0, "gap_slope_with_log_volume_eV": -1.85, "least_direct_gap_slope_with_log_volume_eV": -1.85, "hydrostatic_bulk_modulus_GPa": 37.0}, "ground_state": {"method": "r²SCAN+rVV10", "program": "dft", "energy_above_hull_meV_per_atom": 55, "band_gap_eV": 1.83, "magnetic_order": "none"}, "notes_on_the_results": {"notes": ["With 2% less and more volume (steps of 0.02 in ln V), and the shape and atoms relaxed, the pressure changes by +0.77 and −0.71 GPa, which is a bulk modulus of 37.0 GPa. Each 1% of volume changes a by 0.39% and c by 0.23%.", "The r²SCAN+rVV10 gap changes by +35 meV when squeezed and by −39 meV when stretched, so dE/d ln V is −1.85 eV and dE/dP is 50.0 meV per GPa.", "The least direct gap changes by +35 meV when squeezed and by −39 meV when stretched, so its dE/d ln V is −1.85 eV and its dE/dP is 50.0 meV per GPa."]}, "run_times": {"this_property": ["r²SCAN+rVV10 relaxation in a fixed cell, 3 runs (11 atoms, 162 k-points): from 63 s (5 steps) to 2.6 min (6 steps) on 4 vCPUs, summing to 5.2 min.", "r²SCAN+rVV10 relaxation in a fixed cell, 2 runs (11 atoms, 162 k-points, 3 steps): 16 to 22 s each on 16 vCPUs (AMD EPYC).", "r²SCAN+rVV10 single point with band energies, 3 runs (11 atoms, 50 k-points, bands at 16 k-points): 16 to 18 s each on 4 vCPUs (AMD EPYC), summing to 50 s.", "Together these used 34 vCPU-minutes."]}}